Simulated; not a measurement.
{"formula": "Sr6AsP2I3", "space_group": "C2/m", "property": "relaxed structure and formation energy", "method": {"name": "r²SCAN+rVV10", "program": "dft"}, "notes": ["A learned potential took the relaxation's first steps, and DFT finished it. No distortion of lower symmetry was looked for, except any that an order of spins or orbitals brings, so the crystal may be unstable against one.", "The values with spin–orbit coupling rest on a further run, with no atom moved. All the others leave it out.", "The hull is built from a list of measured and predicted phases of these elements, in the same method. Most of those were relaxed by a learned potential and then loosely by DFT, which in a few left the potential's cell as it was.", "A label such as Sr1 counts that element's sites, in the structure's order.", "Our list of phases has no other structure of this formula, so none was compared.", "The gap in r²SCAN+rVV10 is typically 20 to 30% too narrow, by our tests."], "structure": {"cell": {"a": 7.853, "b": 13.601, "c": 8.193, "beta": 108.63}, "sites": [["Sr", "4i", 0.2722, 0, 0.8029], ["Sr", "8j", 0.2346, 0.1689, 0.1972], ["As", "2a", 0, 0, 0], ["P", "4g", 0, 0.3333, 0], ["I", "2d", 0, 0.5, 0.5], ["I", "4h", 0, 0.1661, 0.5]], "relaxed_in": "r²SCAN+rVV10", "before_relaxation": {"source": "a calculated one from the Alexandria database", "space_group": "C2/m", "cell": {"a": 7.907, "b": 13.695, "c": 8.345, "beta": 108.41}, "sites": [["Sr", "4i", 0.2739, 0, 0.8051], ["Sr", "8j", 0.2344, 0.1694, 0.1949], ["As", "2a", 0, 0, 0], ["P", "4g", 0, 0.3334, 0], ["I", "2d", 0, 0.5, 0.5], ["I", "4h", 0, 0.1664, 0.5]]}}, "values": {"formation_energy_eV_per_atom": -1.69, "energy_above_hull_meV_per_atom": 0, "cohesive_energy_eV_per_atom": 3.87, "band_gap_eV": 1.79, "gap_is_direct": false, "least_direct_gap_eV": 1.89, "density_g_per_cm3": 4.18, "volume_Å3_per_atom": 34.55, "magnetic_order": "none", "formation_energy_with_spin_orbit_eV_per_atom": -1.682, "band_gap_with_spin_orbit_eV": 1.74, "least_direct_gap_with_spin_orbit_eV": 1.87, "dimensions_of_bonding": 3, "is_polar": false, "nearest_neighbours_Å": {"Sr–P": 3.02, "Sr–As": 3.06, "Sr–I": 3.49}, "neighbours": {"Sr1": "2 P at 3.02 Å, 1 As at 3.06 Å and 3 I (1 at 3.49 and 2 at 3.53 Å) [SrP₂AsI₃ octahedron, angles 80 to 97°]", "Sr2": "2 P at 3.02 Å, 1 As at 3.06 Å and 3 I (1 at 3.50 and 2 at 3.53 Å) [SrP₂AsI₃ octahedron, angles 80 to 97°]", "As": "6 Sr at 3.06 Å", "P": "6 Sr at 3.02 Å", "I1": "6 Sr (2 at 3.49 and 4 at 3.53 Å)", "I2": "6 Sr (2 at 3.50 and 4 at 3.53 Å)"}, "shortest_distances_of_other_pairs_Å": {"Sr–Sr": 3.98}, "lowest_mixture_of_other_formulas": [{"formula": "Sr2PI", "space_group": "R-3m", "share_of_atoms": 0.667, "formation_energy_eV_per_atom": -1.682, "structure_is_by_analogy": true}, {"formula": "Sr2AsI", "space_group": "R-3m", "share_of_atoms": 0.333, "formation_energy_eV_per_atom": -1.707, "structure_is_by_analogy": true}], "energy_above_that_mixture_meV_per_atom": 0}, "notes_on_the_results": {"notes": ["Through its 1 As, 2 P and 3 I, each Sr shares edges with 12 Sr, and corners with 6 Sr (Sr–P/As/I–Sr 179 to 180°).", "The formation energy is relative to fcc Sr (ferromagnetic in r²SCAN+rVV10, unlike the real metal; the moments lower that metal by about 8 meV per Sr atom), grey As, black P (measured enthalpies usually start from red P or else from white P, which lies higher) and solid I₂.", "No moments survive from a start with parallel spins.", "The band gap is indirect, from Γ to the zone-boundary point k = (0.5, 0.5, −0.5). The least direct gap lies at the zone-boundary point k = (0.5, 0.5, −0.5). Here k is in the reciprocal axes of the conventional cell."], "on_the_method": {"known_error": "On compounds with a large volume per atom in our tests, it missed measured formation enthalpies by 0.06 eV per atom and volumes by 1.7% on average. Its competing phases and elements may have used any of our builds. Put on one zero, their energies agreed within 0.13 meV per atom in nine of ten, but about one magnetic run in fifty ended in another state."}}, "run_times": {"relaxation_and_ground_state": ["The learned potential PET-MAD, first guess at the structure, which DFT may not use (12 atoms): 9 s on 4 vCPUs (AMD EPYC).", "r²SCAN+rVV10 single point, 2 runs (12 atoms, 3×3×3 k-mesh): 16 s and 26 s (spin-polarised) on 4 vCPUs (Intel Xeon).", "r²SCAN+rVV10 single point (12 atoms, 100 k-points): 12 s on 16 vCPUs (Intel Xeon).", "r²SCAN+rVV10 relaxation (12 atoms, 3×3×3 k-mesh, 6 steps): 13 s on 16 vCPUs (Intel Xeon).", "r²SCAN+rVV10 single point with band energies, 2 runs (12 atoms, 3×3×3 k-mesh): 16 s (bands at 45 k-points) and 19 s (bands at 81 k-points) on 16 vCPUs (Intel Xeon).", "r²SCAN+rVV10+SOC single point with band energies (12 atoms, 3×3×3 k-mesh, bands at 11 k-points): 22 s on 16 vCPUs (Intel Xeon).", "Together these used 25 vCPU-minutes."]}}